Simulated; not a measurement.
{"formula": "FrFe2Te3", "space_group": "Cmcm", "property": "band gap", "method": {"name": "HSE06, without phonons or spin–orbit coupling, but for the values that name the coupling", "program": "dft", "known_error": "In our tests on 44 magnetic insulators of 3d metals, HSE06 missed the measured gap, mostly an edge of absorption, by 0.7 eV on average, and was usually too wide."}, "notes": ["Whether the gap is direct is judged in the zone of the magnetic cell, which is twice as large as the crystal's primitive cell and folds its bands.", "HSE06 can open a false gap in a magnetic chalcogenide, pnictide or intermetallic compound of V, Cr, Fe, Co or Ni that is really a metal, or make a real gap far too wide: in one of our tests three times the measured one.", "That is with the moments along c, and is only an estimate, since a magnet's band edges may be other states in the two methods.", "The remaining notes are on the crystal's structure and ground state.", "Nearly all the compounds of Fr from which the hull is built are copies of like elements' compounds, so a missing competing phase is likelier than usual.", "r²SCAN's large moments can open a gap in a chalcogenide or pnictide of Fe, Co or Ni that is really a metal, as FeSe is, though a real gap may also be over twice as wide.", "r²SCAN+rVV10 can choose the wrong magnetic order, or give one to a crystal that really has none."], "values": {"band_gap_eV": 1.48, "gap_type": "indirect", "least_direct_gap_eV": 1.55, "band_gap_with_spin_orbit_eV": 1.43}, "structure": {"cell": {"a": 10.445, "b": 12.636, "c": 6.082}, "sites": [["Fr", "4c", 0, 0.1534, 0.25], ["Fe", "8e", 0.37, 0, 0], ["Te", "4c", 0, 0.63, 0.25], ["Te", "8g", 0.2344, 0.8832, 0.25]], "relaxed_in": "r²SCAN+rVV10", "starting_structure": "a guess, made by putting other elements into another crystal's structure, with its cell estimated from like compounds, by learned potentials and a fit to DFT's volumes"}, "ground_state": {"method": "r²SCAN+rVV10", "program": "dft", "energy_above_hull_meV_per_atom": 0, "band_gap_eV": 0.91, "band_gap_with_spin_orbit_eV": 0.86, "magnetic_order": "antiferromagnetic"}, "notes_on_the_results": {"notes": ["The gap with spin–orbit coupling is HSE06's, less the 0.05 eV that the coupling takes from the gap in r²SCAN+rVV10 on this structure."]}, "run_times": {"this_property": ["HSE06 single point with band energies (24 atoms, 6 k-points, bands at 3 k-points, spin-polarised): 82 s on 32 vCPUs (Intel Xeon)."]}}